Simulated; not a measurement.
{"material": "Al₃Sc(111) on ZrC(110) (rock salt structure)", "family": "metal films on conducting carbides and nitrides", "design": {"metal": "Al3Sc(111)", "substrate": "ZrC(110)"}, "interface": "Al₃Sc(111) on ZrC(110) (rock salt structure)", "metal_structure": "L1₂", "model": "A clean film on a clean face, at 0 K. It is strained to a common cell with at least six of its atoms to a layer, and never to a smaller one or a multiple of that, even where the two lattices match, so it usually meets the face at many different sites. The work of adhesion is the work to part them, or twice the metal's surface energy if that is less. The contact angle follows from it by the Young–Dupré equation.", "method": "r²SCAN+rVV10 with PAW at 450 eV, in the DFT code. The learned potential PET-MAD searched for the face's reconstruction and the film's placing, and DFT relaxed the lowest that it found, with the ceramic's lower half held and the film's outer layers rigid. There is no dipole correction. The ceramic's surface energy is that of the lowest reconstruction that PET-MAD found in short searches of the face's smallest cell and of larger ones, by r²SCAN+rVV10, with its own PAW datasets and a smooth cutoff centred on 390 eV. It was relaxed on the slab's top, and the underside's share was taken off, so that the value is for a slab with it on both faces. A longer search might lower it. Each material's crystal, the ceramic's surface energy, the metal's and an insulator's band edges were calculated once beforehand, and aren't among this design's timed runs. The crystals and edges are from the DFT code, and a surface energy whose method isn't given above is from the DFT code.", "check_against_measurements": {"summary": "The work of adhesion was compared with published wetting, mostly read at second hand (Samsonov 1980, Xiao 1996, Nicholas 1998, Frage 2002, and others). Nearly all is of liquid drops, whose works were divided by 0.78, the median ratio of the liquids' measured tensions to the calculated surface energies. Only six pairs on these crystals were scored, too few for a verdict. Changes between Ag, Cu, Co and Ni on TiN were 0.89 J/m² off, against 1.68 for predicting none. The one change of substrate was 2.7 J/m² off, against a single doubtful angle for Co on ZrN, so the least change is supported only for a change of metal. On TiN and TiC, Ag, Cu, Co and Sn came out 0.5 to 1.2 J/m² too high. Pairs that reacted in the laboratory or were disputed were left out, though some are allowed here, such as Co on TiC. The angle was not scored, and the height is unchecked. Those six are all on the rock salt structure. Two that were found later, Cu on Mo₂C and Ag on Ti₂SnC, were missed by 0.1 and 0.2 J/m². The second was calculated to wet fully, so its value is just twice silver's surface energy. The other structures are unchecked, as are films of Sb, Bi and compounds.", "properties": {"work of adhesion": {"bar": "missed, with an error in a change of 1.30 J/m² where at most 0.45 was allowed, on 4 independent changes where 8 were needed", "least_change_taken_as_resolved": "1.5 J/m²"}}}, "warnings": ["The film is perfectly ordered, and none of its elements is let gather at a face. Its contact angle is only formal."], "caution": "Some of these results are doubtful; see the notes after them.", "work_of_adhesion_J_per_m2": null, "work_to_part_J_per_m2": null, "work_to_part_before_sides_relax_J_per_m2": null, "work_to_part_by_PET_MAD_J_per_m2": null, "given_back_as_sides_relax_J_per_m2": null, "contact_angle_degrees": null, "metal_surface_energy_J_per_m2": 1.5, "ceramic_surface_energy_mean_of_both_faces_J_per_m2": 3.29, "first_layer_above_highest_ceramic_atom_angstrom": 2.03, "first_layer_to_nearest_ceramic_atom": {"Al–Zr": {"least_angstrom": 2.8, "mean_angstrom": 2.92, "film_atoms": 15, "film_atoms_near_the_least": 15, "near_means_within_angstrom": 0.35}, "Al–C": {"least_angstrom": 1.92, "mean_angstrom": 3.01, "film_atoms": 15, "film_atoms_near_the_least": 5, "near_means_within_angstrom": 0.35}, "Sc–Zr": {"least_angstrom": 3.23, "mean_angstrom": 3.29, "film_atoms": 5, "film_atoms_near_the_least": 5, "near_means_within_angstrom": 0.35}, "Sc–C": {"least_angstrom": 2.24, "mean_angstrom": 2.29, "film_atoms": 5, "film_atoms_near_the_least": 5, "near_means_within_angstrom": 0.35}}, "in_the_top_angstrom_of_a_cell_of_the_bare_face": "1 C and 1 Zr, for the reconstruction under the film", "area_angstrom2": 140.8, "film_principal_strains": [0.0485, -0.0685], "angle_as_laid_between_film_shortest_in_plane_bond_and_face_shortest_repeat_degrees": 0.0, "k_mesh": [5, 1, 1], "crystals": ["Al₃Sc is indexed in Pm-3m, with a = 4.079 Å, as DFT relaxed it. It started from the Materials Project's entry mp-2121, which PET-MAD relaxed first."], "structure_relaxed_by_PET_MAD": {"cell_angstrom": [[3.326, 4.703, 0.0], [-19.953, 14.109, 0.0], [0.0, 0.0, 27.139]], "elements": ["Zr", "Zr", "Zr", "Zr", "Zr", "Zr", "Zr", "Zr", "Zr", "C", "C", "C", "C", "C", "C", "C", "C", "C", "Zr", "Zr", "Zr", "Zr", "Zr", "Zr", "Zr", "Zr", "Zr", "C", "C", "C", "C", "C", "C", "C", "C", "C", "Zr", "Zr", "Zr", "Zr", "Zr", "Zr", "Zr", "Zr", "Zr", "C", "C", "C", "C", "C", "C", "C", "C", "C", "Zr", "Zr", "Zr", "Zr", "Zr", "Zr", "Zr", "Zr", "Zr", "C", "C", "C", "C", "C", "C", "C", "C", "C", "Zr", "Zr", "Zr", "Zr", "Zr", "Zr", "Zr", "Zr", "Zr", "C", "C", "C", "C", "C", "C", "C", "C", "C", "Al", "Al", "Al", "Al", "Al", "Al", "Al", "Al", "Al", "Al", "Al", "Al", "Al", "Al", "Al", "Sc", "Sc", "Sc", "Sc", "Sc", "Al", "Al", "Al", "Al", "Al", "Al", "Al", "Al", "Al", "Al", "Al", "Al", "Al", "Al", "Al", "Sc", "Sc", "Sc", "Sc", "Sc", "Al", "Al", "Al", "Al", "Al", "Al", "Al", "Al", "Al", "Al", "Al", "Al", "Al", "Al", "Al", "Sc", "Sc", "Sc", "Sc", "Sc", "Al", "Al", "Al", "Al", "Al", "Al", "Al", "Al", "Al", "Al", "Al", "Al", "Al", "Al", "Al", "Sc", "Sc", "Sc", "Sc", "Sc"], "positions_angstrom": [[-14.962, 16.462, 5.546], [-11.637, 11.759, 5.546], [-14.962, 11.759, 5.546], [-8.311, 11.759, 5.546], [-4.986, 7.056, 5.546], [-8.311, 7.056, 5.546], [-1.66, 7.056, 5.546], [-18.288, 16.462, 5.546], [-1.66, 2.353, 5.546], [-14.966, 14.109, 5.5], [-11.64, 9.406, 5.5], [-11.64, 14.109, 5.5], [-8.315, 9.406, 5.5], [-4.989, 4.703, 5.5], [-4.989, 9.406, 5.5], [-1.664, 4.703, 5.5], [-18.291, 14.109, 5.5], [1.662, 4.703, 5.5], [-16.626, 14.11, 7.051], [-13.301, 9.407, 7.051], [-13.301, 14.11, 7.051], [-9.976, 9.407, 7.051], [-6.65, 4.704, 7.051], [-6.65, 9.407, 7.051], [-3.324, 4.704, 7.051], [-19.952, 14.11, 7.051], [0.001, 4.704, 7.051], [-16.626, 16.462, 7.003], [-13.301, 11.759, 7.003], [-16.626, 11.759, 7.003], [-9.975, 11.759, 7.003], [-6.65, 7.056, 7.003], [-9.975, 7.056, 7.003], [-3.324, 7.056, 7.003], [0.001, 2.353, 7.003], [-3.324, 2.353, 7.003], [-14.965, 16.46, 8.739], [-11.639, 11.758, 8.739], [-14.965, 11.758, 8.739], [-8.314, 11.758, 8.739], [-4.988, 7.054, 8.739], [-8.314, 7.054, 8.739], [-1.663, 7.054, 8.739], [1.663, 2.352, 8.739], [-1.663, 2.352, 8.739], [-14.965, 14.109, 8.739], [-11.639, 9.406, 8.739], [-11.639, 14.109, 8.739], [-8.314, 9.406, 8.739], [-4.988, 4.703, 8.739], [-4.988, 9.406, 8.739], [-1.663, 4.703, 8.739], [-18.29, 14.109, 8.739], [1.663, 4.703, 8.739], [-16.622, 14.109, 10.413], [-13.326, 9.407, 10.394], [-13.295, 14.119, 10.352], [-9.994, 9.391, 10.333], [-6.624, 4.722, 10.467], [-6.675, 9.408, 10.475], [-3.313, 4.714, 10.352], [-0.007, -0.013, 10.36], [0.008, 4.696, 10.407], [-16.629, 16.449, 10.43], [-13.304, 11.767, 10.408], [-16.615, 11.765, 10.426], [-9.996, 11.744, 10.416], [-6.642, 7.064, 10.497], [-10.002, 7.04, 10.464], [-3.31, 7.073, 10.461], [-0.008, 2.33, 10.427], [-3.312, 2.352, 10.433], [-14.95, 16.456, 11.934], [-11.672, 11.773, 11.949], [-14.936, 11.778, 11.956], [-8.401, 11.733, 11.974], [-4.947, 7.104, 12.019], [-8.338, 7.037, 12.025], [-1.62, 7.09, 11.986], [-18.308, 16.431, 11.95], [-1.655, 2.318, 11.973], [-14.984, 14.127, 12.121], [-11.788, 9.382, 12.07], [-11.636, 14.127, 12.043], [-8.43, 9.436, 12.136], [-4.874, 4.72, 12.12], [-4.971, 9.412, 12.074], [-1.539, 4.677, 12.095], [-18.264, 14.091, 12.136], [1.658, 4.667, 12.069], [-6.21, 11.951, 14.651], [-3.396, 6.982, 14.641], [-20.606, 16.186, 14.75], [-15.114, 16.64, 14.743], [-12.78, 12.065, 14.599], [-6.779, 7.222, 14.557], [-0.466, 7.248, 14.611], [-17.851, 16.703, 14.736], [-12.3, 16.35, 14.718], [-10.164, 11.468, 14.598], [-5.052, 9.477, 14.06], [-3.119, 4.712, 13.217], [-16.63, 18.74, 13.285], [-13.303, 14.226, 13.261], [-10.2, 9.319, 13.156], [-7.889, 9.704, 14.416], [-2.214, 9.521, 14.327], [-19.86, 18.76, 13.705], [-16.616, 14.164, 13.748], [-10.092, 14.141, 13.689], [-9.492, 10.548, 16.973], [-3.526, 10.533, 16.866], [-0.787, 5.892, 16.853], [-18.122, 15.339, 16.938], [-12.17, 15.274, 17.046], [-6.61, 10.557, 16.935], [-4.028, 5.808, 16.967], [-18.019, 19.971, 17.068], [-15.382, 15.293, 16.957], [-12.67, 10.588, 16.812], [-8.2, 8.184, 16.883], [-2.174, 8.164, 16.884], [-19.473, 17.651, 16.782], [-13.575, 17.638, 16.781], [-10.942, 12.931, 16.75], [-7.928, 12.949, 16.769], [-5.188, 8.224, 16.816], [-2.459, 3.606, 16.866], [-16.5, 17.778, 16.962], [-13.956, 13.018, 16.928], [-6.697, 8.985, 19.284], [-0.711, 8.985, 19.284], [-18.004, 18.391, 19.284], [-15.343, 13.688, 19.284], [-9.357, 13.688, 19.284], [-9.69, 8.985, 19.284], [-3.704, 8.985, 19.284], [-20.997, 18.391, 19.284], [-15.011, 18.391, 19.284], [-12.35, 13.688, 19.284], [-8.027, 11.337, 19.284], [-5.367, 6.634, 19.284], [-19.334, 20.743, 19.284], [-16.673, 16.04, 19.284], [-10.688, 16.04, 19.284], [-5.034, 11.337, 19.284], [-2.374, 6.634, 19.284], [-19.666, 16.04, 19.284], [-13.68, 16.04, 19.284], [-11.02, 11.337, 19.284], [-6.475, 12.121, 21.639], [-3.815, 7.418, 21.639], [-21.108, 16.824, 21.639], [-15.122, 16.824, 21.639], [-12.461, 12.121, 21.639], [-6.808, 7.418, 21.639], [-0.822, 7.418, 21.639], [-18.114, 16.824, 21.639], [-12.129, 16.824, 21.639], [-9.468, 12.121, 21.639], [-5.145, 9.769, 21.639], [-2.485, 5.066, 21.639], [-16.452, 19.175, 21.639], [-13.791, 14.472, 21.639], [-11.131, 9.769, 21.639], [-8.138, 9.769, 21.639], [-2.152, 9.769, 21.639], [-19.445, 19.175, 21.639], [-16.784, 14.472, 21.639], [-10.798, 14.472, 21.639]]}, "structure_relaxed_by_DFT": {"cell_angstrom": [[3.326, 4.703, 0.0], [-19.953, 14.109, 0.0], [0.0, 0.0, 27.139]], "elements": ["Zr", "Zr", "Zr", "Zr", "Zr", "Zr", "Zr", "Zr", "Zr", "C", "C", "C", "C", "C", "C", "C", "C", "C", "Zr", "Zr", "Zr", "Zr", "Zr", "Zr", "Zr", "Zr", "Zr", "C", "C", "C", "C", "C", "C", "C", "C", "C", "Zr", "Zr", "Zr", "Zr", "Zr", "Zr", "Zr", "Zr", "Zr", "C", "C", "C", "C", "C", "C", "C", "C", "C", "Zr", "Zr", "Zr", "Zr", "Zr", "Zr", "Zr", "Zr", "Zr", "C", "C", "C", "C", "C", "C", "C", "C", "C", "Zr", "Zr", "Zr", "Zr", "Zr", "Zr", "Zr", "Zr", "Zr", "C", "C", "C", "C", "C", "C", "C", "C", "C", "Al", "Al", "Al", "Al", "Al", "Al", "Al", "Al", "Al", "Al", "Al", "Al", "Al", "Al", "Al", "Sc", "Sc", "Sc", "Sc", "Sc", "Al", "Al", "Al", "Al", "Al", "Al", "Al", "Al", "Al", "Al", "Al", "Al", "Al", "Al", "Al", "Sc", "Sc", "Sc", "Sc", "Sc", "Al", "Al", "Al", "Al", "Al", "Al", "Al", "Al", "Al", "Al", "Al", "Al", "Al", "Al", "Al", "Sc", "Sc", "Sc", "Sc", "Sc", "Al", "Al", "Al", "Al", "Al", "Al", "Al", "Al", "Al", "Al", "Al", "Al", "Al", "Al", "Al", "Sc", "Sc", "Sc", "Sc", "Sc"], "positions_angstrom": [[-14.962, 16.462, 5.546], [-11.637, 11.759, 5.546], [-14.962, 11.759, 5.546], [-8.311, 11.759, 5.546], [-4.986, 7.056, 5.546], [-8.311, 7.056, 5.546], [-1.66, 7.056, 5.546], [-18.288, 16.462, 5.546], [-1.66, 2.353, 5.546], [-14.966, 14.109, 5.5], [-11.64, 9.406, 5.5], [-11.64, 14.109, 5.5], [-8.315, 9.406, 5.5], [-4.989, 4.703, 5.5], [-4.989, 9.406, 5.5], [-1.664, 4.703, 5.5], [-18.291, 14.109, 5.5], [1.662, 4.703, 5.5], [-16.626, 14.11, 7.051], [-13.301, 9.407, 7.051], [-13.301, 14.11, 7.051], [-9.976, 9.407, 7.051], [-6.65, 4.704, 7.051], [-6.65, 9.407, 7.051], [-3.324, 4.704, 7.051], [-19.952, 14.11, 7.051], [0.001, 4.704, 7.051], [-16.626, 16.462, 7.003], [-13.301, 11.759, 7.003], [-16.626, 11.759, 7.003], [-9.975, 11.759, 7.003], [-6.65, 7.056, 7.003], [-9.975, 7.056, 7.003], [-3.324, 7.056, 7.003], [0.001, 2.353, 7.003], [-3.324, 2.353, 7.003], [-14.965, 16.46, 8.739], [-11.639, 11.758, 8.739], [-14.965, 11.758, 8.739], [-8.314, 11.758, 8.739], [-4.988, 7.054, 8.739], [-8.314, 7.054, 8.739], [-1.663, 7.054, 8.739], [1.663, 2.352, 8.739], [-1.663, 2.352, 8.739], [-14.965, 14.109, 8.739], [-11.639, 9.406, 8.739], [-11.639, 14.109, 8.739], [-8.314, 9.406, 8.739], [-4.988, 4.703, 8.739], [-4.988, 9.406, 8.739], [-1.663, 4.703, 8.739], [-18.29, 14.109, 8.739], [1.663, 4.703, 8.739], [-16.626, 14.111, 10.384], [-13.321, 9.408, 10.373], [-13.297, 14.119, 10.329], [-9.989, 9.396, 10.324], [-6.627, 4.726, 10.436], [-6.663, 9.408, 10.43], [-3.316, 4.71, 10.339], [-0.008, -0.015, 10.337], [0.006, 4.702, 10.385], [-16.63, 16.457, 10.416], [-13.3, 11.771, 10.399], [-16.619, 11.767, 10.411], [-9.989, 11.748, 10.408], [-6.644, 7.067, 10.482], [-9.995, 7.048, 10.449], [-3.312, 7.068, 10.447], [-0.014, 2.336, 10.417], [-3.32, 2.356, 10.422], [-14.954, 16.455, 11.922], [-11.667, 11.776, 11.927], [-14.944, 11.779, 11.937], [-8.38, 11.737, 11.969], [-4.948, 7.101, 12.002], [-8.336, 7.046, 12.004], [-1.632, 7.086, 11.97], [-18.312, 16.436, 11.937], [-1.654, 2.324, 11.954], [-14.988, 14.126, 12.113], [-11.786, 9.401, 12.067], [-11.644, 14.128, 12.038], [-8.42, 9.446, 12.127], [-4.886, 4.715, 12.108], [-4.968, 9.413, 12.04], [-1.55, 4.677, 12.093], [-18.27, 14.098, 12.131], [1.657, 4.671, 12.068], [-6.237, 11.94, 14.62], [-3.433, 6.991, 14.613], [-20.612, 16.206, 14.705], [-15.108, 16.618, 14.714], [-12.701, 12.067, 14.588], [-6.787, 7.215, 14.546], [-0.543, 7.246, 14.618], [-17.847, 16.723, 14.702], [-12.258, 16.347, 14.689], [-10.035, 11.542, 14.575], [-5.079, 9.476, 14.021], [-3.128, 4.716, 13.224], [-16.627, 18.736, 13.282], [-13.314, 14.222, 13.259], [-10.204, 9.332, 13.159], [-7.911, 9.688, 14.42], [-2.238, 9.515, 14.296], [-19.859, 18.781, 13.697], [-16.628, 14.17, 13.738], [-10.107, 14.167, 13.665], [-9.501, 10.533, 16.953], [-3.524, 10.528, 16.854], [-0.786, 5.878, 16.864], [-18.118, 15.324, 16.91], [-12.169, 15.258, 17.026], [-6.592, 10.56, 16.92], [-4.002, 5.81, 16.942], [-17.991, 19.978, 17.028], [-15.358, 15.292, 16.938], [-12.668, 10.577, 16.815], [-8.207, 8.172, 16.868], [-2.183, 8.152, 16.851], [-19.482, 17.651, 16.78], [-13.569, 17.636, 16.766], [-10.948, 12.914, 16.744], [-7.944, 12.93, 16.716], [-5.187, 8.214, 16.75], [-2.468, 3.6, 16.815], [-16.497, 17.77, 16.919], [-13.961, 13.006, 16.875], [-6.684, 8.985, 19.252], [-0.698, 8.985, 19.252], [-17.99, 18.391, 19.252], [-15.33, 13.688, 19.252], [-9.344, 13.688, 19.252], [-9.677, 8.985, 19.252], [-3.691, 8.985, 19.252], [-20.984, 18.391, 19.252], [-14.998, 18.391, 19.252], [-12.337, 13.688, 19.252], [-8.014, 11.337, 19.252], [-5.354, 6.634, 19.252], [-19.321, 20.743, 19.252], [-16.66, 16.04, 19.252], [-10.674, 16.04, 19.252], [-5.021, 11.337, 19.252], [-2.361, 6.634, 19.252], [-19.653, 16.04, 19.252], [-13.667, 16.04, 19.252], [-11.007, 11.337, 19.252], [-6.462, 12.12, 21.608], [-3.802, 7.417, 21.608], [-21.094, 16.823, 21.608], [-15.108, 16.823, 21.608], [-12.448, 12.12, 21.608], [-6.795, 7.417, 21.608], [-0.809, 7.417, 21.608], [-18.101, 16.823, 21.608], [-12.116, 16.823, 21.608], [-9.455, 12.12, 21.608], [-5.132, 9.769, 21.608], [-2.472, 5.066, 21.608], [-16.439, 19.175, 21.608], [-13.778, 14.472, 21.608], [-11.118, 9.769, 21.608], [-8.125, 9.769, 21.608], [-2.139, 9.769, 21.608], [-19.432, 19.175, 21.608], [-16.771, 14.472, 21.608], [-10.785, 14.472, 21.608]]}, "notes_on_the_results": {"warnings": ["The first layer has been pulled out of shape. For 4 of its 15 Al, the nearest atom of the film's other layers is 3.77 to 3.87 Å away, against 2.83 Å as it was laid. Parting the film just behind that layer wasn't calculated.", "The film wasn't laid on the reconstruction whose surface energy is given, but on a costlier one. On the lower one its height, its structure and any barrier could differ a good deal.", "In every placing that PET-MAD tried, some atom left its layer, so this interface is not abrupt."], "why_null": "Values of work_of_adhesion_J_per_m2, work_to_part_J_per_m2, work_to_part_before_sides_relax_J_per_m2, work_to_part_by_PET_MAD_J_per_m2, given_back_as_sides_relax_J_per_m2 and contact_angle_degrees that aren't known to be sound are left out."}, "run_times": ["search of a film's placings with PET-MAD (170 atoms): 256 s on 16 vCPUs (AMD EPYC).", "r²SCAN+rVV10 relaxation of a slab, 6 runs (80 to 170 atoms): 27 to 1,083 s each on 16 vCPUs (AMD EPYC, Intel Xeon)."]}